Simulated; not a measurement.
{"formula": "Cu2ZnSiS4", "space_group": "Pmn2_1", "property": "vacancy", "of": {"defect": "Zn vacancy", "ends_as": "Cu on Zn's site beside a vacancy of Cu", "charge": 0}, "method": {"name": "r²SCAN supercell, relaxed in a fixed cell", "program": "dft", "known_error": "In 25 pure metals the vacancy's energy was 0.3 eV from the measured one on average and up to 1.1 eV off, and five vacancies other than O's in compounds with a gap were 0.2 to 1.1 eV too low; no alloy or metallic compound was checked, and of magnetic compounds only two oxides, whose O vacancies were 0.3 and 0.9 eV too high."}, "notes": ["It is in a supercell of 64 atoms that repeats every 11.5 Å.", "In the compound the chemical potential of Zn is at most its element's, and wherever it is lower, the vacancy costs less by as much.", "This functional tends to spread holes that may really be localised, with a distortion and a deep level, and no starting structure was made to localise a single one.", "Only the neutral defect was calculated, though in a crystal with a gap a charged one may cost less.", "The remaining notes are on the crystal's structure and ground state.", "r²SCAN puts Cu's and Ag's filled d levels too high, so such a compound's gap is typically 0.6 to 1.1 eV too narrow, and can close."], "caution": "Some of these results are doubtful; see the notes after them.", "values": {"formation_energy_with_its_atom_put_in_its_element_eV": 1.83, "the_same_with_no_atom_moved_eV": 2.46, "element_as": "hcp Zn (space group P6_3/mmc)", "change_of_net_moment_muB": 0.0}, "structure": {"cell": {"a": 7.311, "b": 6.41, "c": 6.116}, "sites": [["Cu", "4b", 0.248, 0.1717, 0], ["Zn", "2a", 0, 0.3483, 0.4908], ["Si", "2a", 0, 0.6702, 0.9897], ["S", "2a", 0, 0.3553, 0.8738], ["S", "2a", 0, 0.6804, 0.3405], ["S", "4b", 0.2371, 0.8341, 0.8712]], "relaxed_in": "r²SCAN", "starting_structure": "a measured one from the Crystallography Open Database"}, "ground_state": {"method": "r²SCAN", "program": "dft", "energy_above_hull_meV_per_atom": 0, "magnetic_order": "none"}, "notes_on_the_results": {"notes": ["Relaxing moves the nearest atoms: 4 S by 0.04 Å inwards on average. One Cu atom moves into the empty site and leaves its own, so the defect is an antisite beside a vacancy of Cu. The distances that shorten by 0.4 Å or more, to under 3.6 Å, are 2 Cu–S from 4.44 to 2.31 Å, 1 Cu–S from 5.85 to 2.30 Å and 1 Cu–Cu from 6.41 to 3.56 Å.", "The crystal's gap in r²SCAN is 1.79 eV, and the vacancy leaves 2.0 holes in the valence band or near it. Electrons or holes crowd the band of so small a cell, and an estimate of that, 0.14 eV, has been taken off the energy. Even so, the vacancy's energy can lie 0.5 eV from a lone one's.", "A learned potential (PET-OMat) gave DFT its first guess, and found no other low minimum by pushing the atoms around this vacancy. Four further starting structures for DFT had a new bond between two of the vacancy's anions. Those gave no clearly lower form. The potential also relaxed nearby atoms of other elements into the empty site. Only its lowest result was a further starting structure for DFT, with one Cu moved in from 3.8 Å away. That led to the lowest form. No run began with a new bond between the anions around the site that the Cu left, which might lower the form with the moved Cu. A form with the site still empty could persist behind a barrier, which wasn't calculated. Such a search can miss a still lower form. Also relaxed: the same site from its first guess, 0.28 eV higher (its largest move is S's 0.12 Å)."]}, "run_times": {"this_property": ["The learned potential PET-OMat, relaxations of a supercell with a vacancy (63 atoms, 1 defect position): 27 s on 16 vCPUs (AMD EPYC).", "r²SCAN relaxation in a fixed cell, 5 runs (63 atoms, 8 k-points): from 30 s (5 steps) to 66 s (9 steps) on 16 vCPUs (AMD EPYC), summing to 4.1 min.", "r²SCAN relaxation in a fixed cell, 2 runs (8 k-points): 6.8 min (63 atoms, 4 steps) and 11 min (64 atoms, 5 steps) on 4 vCPUs (Intel Xeon).", "r²SCAN single point, 12 runs (63 atoms): from 27 s (8 k-points) to 1.8 min (8 k-points, spin-polarised) on 16 vCPUs (AMD EPYC), summing to 17 min.", "r²SCAN single point, 7 runs: from 11 s (16 atoms, 64 k-points) to 7.9 min (63 atoms, 8 k-points, spin-polarised) on 4 vCPUs, summing to 29 min.", "Together these used 8.8 vCPU-hours.", "Its runs, timed or not, include those on the perfect crystal, but not any shared ones behind its element's energy.", "Besides those, the learned potential PET-OMat, relaxations with an atom of another element moved into the empty site: 3 min on 16 vCPUs (Intel Xeon), for 64 vacancies at once."]}}